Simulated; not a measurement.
{"formula": "Ni2Ge", "space_group": "P4/nmm", "property": "Bader charges", "method": {"name": "r²SCAN, with Bader's analysis of the density", "program": "our DFT code", "known_error": "In our tests on over 100 crystals, our DFT code's and VASP's mean charges of an element differed by 0.01 e in the median, and by about 0.3 e at most, in perchlorates, where our DFT code's match a calculation with all the electrons."}, "notes": ["Sites are numbered by element in the order of the structure's list, and are given only where an element's atoms differ by 0.05 e or more.", "A Bader charge is not an oxidation state: in a salt it's usually smaller, and in an alloy it also counts how the atoms share the space.", "Our own script averages the atoms' charges, and gives any maximum of the density on a bond between two like atoms of a non-metal or metalloid to those atoms.", "Electrons between the atoms, as in an electride, count as an atom's unless the density has a maximum there."], "caution": "The crystal's structure or ground state is in some doubt; see the notes after the results.", "values": {"mean_charges_e": {"Ni": -0.03, "Ge": 0.06}, "charges_of_unlike_sites_e": {"Ni1": -0.12, "Ni2": 0.06}, "mean_basin_volumes_Å3": {"Ni": 11.3, "Ge": 13.7}}, "structure": {"origin_choice": 2, "cell": {"a": 3.492, "c": 5.953}, "sites": [["Ni", "2a", 0.75, 0.25, 0], ["Ni", "2c", 0.25, 0.25, 0.3479], ["Ge", "2c", 0.25, 0.25, 0.7336]], "relaxed_in": "r²SCAN", "starting_structure": "a calculated one from the Alexandria database"}, "ground_state": {"method": "r²SCAN", "program": "our DFT code", "energy_above_hull_meV_per_atom": 25, "magnetic_order": "none"}, "notes_on_the_results": {"notes": ["The remaining notes are on the crystal's structure and ground state.", "Another structure of this formula, one from the Materials Project in space group Pnma, lies 22 meV per atom below the crystal."]}, "run_times": {"this_property": ["Our DFT code, r²SCAN single point with Bader charges (6 atoms, 1,210 k-points): 19 s on 4 vCPUs (AMD EPYC)."]}}